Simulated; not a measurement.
{"formula": "Ca2Pt3Ga4Ge", "space_group": "P-4m2", "property": "Bader charges", "method": {"name": "r²SCAN, with Bader's analysis of the density", "program": "our DFT code", "known_error": "In our tests on over 100 crystals, our DFT code's and VASP's mean charges of an element differed by 0.01 e in the median, and by about 0.3 e at most, in perchlorates, where our DFT code's match a calculation with all the electrons."}, "notes": ["Sites are numbered by element in the order of the structure's list, and are given only where an element's atoms differ by 0.05 e or more.", "A Bader charge is not an oxidation state: in a salt it's usually smaller, and in an alloy it also counts how the atoms share the space.", "Our own script averages the atoms' charges, and gives any maximum of the density on a bond between two like atoms of a non-metal or metalloid to those atoms.", "Electrons between the atoms, as in an electride, count as an atom's unless the density has a maximum there.", "The values leave out spin–orbit coupling."], "structure": {"cell": {"a": 4.213, "c": 10.695}, "sites": [["Ca", "2g", 0, 0.5, 0.2504], ["Pt", "1a", 0, 0, 0], ["Pt", "2g", 0, 0.5, 0.6307], ["Ga", "1c", 0.5, 0.5, 0.5], ["Ga", "1d", 0, 0, 0.5], ["Ga", "2g", 0, 0.5, 0.8612], ["Ge", "1b", 0.5, 0.5, 0]], "relaxed_in": "r²SCAN", "starting_structure": "a calculated one from the Alexandria database"}, "values": {"mean_charges_e": {"Ca": 1.45, "Pt": -1.41, "Ga": 0.4, "Ge": -0.3}, "charges_of_unlike_sites_e": {"Pt1": -1.17, "Pt2": -1.52, "Ga1": 0.54, "Ga2": 0.53, "Ga3": 0.27}, "mean_basin_volumes_Å3": {"Ca": 13.8, "Pt": 26.8, "Ga": 15.4, "Ge": 20.4}}, "ground_state": {"method": "r²SCAN", "program": "our DFT code", "energy_above_hull_meV_per_atom": 50, "magnetic_order": "none"}, "run_times": {"this_property": ["Our DFT code, r²SCAN single point with Bader charges (10 atoms, 432 k-points): 28 s on 4 vCPUs (AMD EPYC)."]}}